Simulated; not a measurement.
{"formula": "MgFeGa4O8", "space_group": "Cm", "property": "electronic permittivity and Born charges", "method": {"name": "HSE06 perturbation theory, with the ions held, on the structure from r²SCAN+U (U = 2.5 eV on Fe), in its magnetic order", "program": "dft", "known_error": "In our tests of HSE06 on 15 magnetic insulators, beside four in which it gave no value or didn't finish, the electronic permittivity was typically 6% from the measured one, and no crystal's mean error was much over 10%, except in two compounds of Eu, whose values were 20 and 51% too high."}, "notes": ["The indices and the reflectance, at normal incidence, hold well below the gap and above the vibrations, and the polarisability is by Clausius and Mossotti's relation. A single permittivity is a mean over directions, and the single index and the reflectance follow from the mean electronic permittivity. The principal indices are listed lowest first, and the birefringence is their spread.", "Tensors have x along a and y in the plane of a and b, and a Born tensor is that of the atom at its site's listed position, with a row for each direction of the field. An element's sites are numbered in the structure's order.", "The structure's stability wasn't tested in HSE06.", "The remaining notes are on the crystal's structure and ground state.", "In our tests on oxides, the gap in r²SCAN with a U missed measured ones by 0.5 eV on average, and was about as often too wide as too narrow.", "r²SCAN+U can choose the wrong magnetic order, or give one to a crystal that really has none.", "With a U, an order of the d orbitals can distort a crystal far more than it really does."], "caution": "Some of these results are doubtful; see the notes after them.", "values": {"electronic_permittivity": 3.64, "refractive_index": 1.91, "principal_refractive_indices": [1.908, 1.909, 1.91], "birefringence": 0.003, "reflectance_below_the_gap": 0.098, "electronic_polarisability_Å3_per_formula_unit": 16.3, "electronic_permittivity_tensor": [[3.65, 0, 0], [0, 3.64, 0], [0, 0, 3.65]], "born_charges_e": [{"site": "Mg", "mean": 2.1, "tensor": [[2.08, 0, 0.01], [0, 2.06, 0], [0, 0, 2.16]]}, {"site": "Fe", "mean": 2.05, "tensor": [[1.76, 0, -0.09], [0, 1.88, 0], [-0.06, 0, 2.5]]}, {"site": "Ga1", "mean": 3.15, "tensor": [[3.54, 0, -0.23], [0, 3.02, 0], [-0.22, 0, 2.89]]}, {"site": "Ga2", "mean": 3.11, "tensor": [[3.04, 0, 0.01], [0, 3.07, 0], [-0.01, 0, 3.22]]}, {"site": "Ga3", "mean": 3.14, "tensor": [[3.14, -0.22, 0.11], [-0.22, 3.41, -0.19], [0.12, -0.18, 2.86]]}, {"site": "O1", "mean": -1.95, "tensor": [[-1.94, 0, 0], [0, -2.02, 0], [0.03, 0, -1.87]]}, {"site": "O2", "mean": -2.03, "tensor": [[-2.02, 0, 0], [0, -2.02, 0], [0, 0, -2.06]]}, {"site": "O3", "mean": -2.27, "tensor": [[-2.03, 0, -0.01], [0, -2.03, 0], [-0.02, 0, -2.74]]}, {"site": "O4", "mean": -2.15, "tensor": [[-2.42, 0, 0.3], [0, -2.1, 0], [0.29, 0, -1.93]]}, {"site": "O5", "mean": -1.96, "tensor": [[-1.99, 0.01, 0.02], [0.03, -1.95, -0.06], [0, -0.03, -1.94]]}, {"site": "O6", "mean": -2.18, "tensor": [[-2.16, 0.18, -0.13], [0.19, -2.39, 0.22], [-0.12, 0.25, -2.0]]}]}, "structure": {"cell": {"a": 10.239, "b": 5.908, "c": 5.887, "beta": 124.94}, "sites": [["Mg", "2a", 0, 0, 0], ["Fe", "2a", 0.377, 0, 0.1314], ["Ga", "2a", 0.3757, 0, 0.6394], ["Ga", "2a", 0.7585, 0, 0.2763], ["Ga", "4b", 0.1313, 0.2439, 0.6383], ["O", "2a", 0.1277, 0, 0.8536], ["O", "2a", 0.1382, 0, 0.4096], ["O", "2a", 0.6228, 0, 0.8728], ["O", "2a", 0.6301, 0, 0.4102], ["O", "4b", 0.3627, 0.2349, 0.8576], ["O", "4b", 0.3898, 0.2407, 0.407]], "relaxed_in": "r²SCAN+U (U = 2.5 eV on Fe)", "starting_structure": "a calculated one from the Alexandria database"}, "ground_state": {"method": "r²SCAN+U", "program": "dft", "energy_above_hull_meV_per_atom": 46, "magnetic_order": "antiferromagnetic"}, "notes_on_the_results": {"notes": ["Where the gap without exact exchange is narrow or closed, as it is here, HSE06's electronic permittivity can be far off.", "The remaining notes are on the crystal's structure and ground state.", "The crystal's structure is within 0.1 Å of space group R3m.", "The crystal's relaxation began in space group R3m with 14 atoms in the primitive cell, and didn't keep that symmetry."]}, "run_times": {"this_property": ["HSE06 single point (28 atoms, 30 k-points, spin-polarised): 8.7 min on 16 vCPUs (AMD EPYC).", "HSE06 DFPT permittivity and Born charges with their ground state (28 atoms, 30 k-points, spin-polarised): 57 min on 32 vCPUs (Intel Xeon).", "Together these used 33 vCPU-hours."]}}